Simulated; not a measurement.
{"fragment": "MoH2Cp", "formula": "MoC5H7", "abbreviations": {"Cp": "cyclopentadienyl, C5H5"}, "face": "hexagonal MoSi₂(10-11)", "about": "Part of a network of reactions for the thermal atomic layer deposition of MoSi2 on itself. The slab was cut from the crystal at rev-vdW-DF2's lattice (a = 4.612, c = 6.600 Å), and is 6.8 Å thick, with its lowest 45% of atoms held and Si outermost. In rev-vdW-DF2 it had the lowest surface energy, by only 0.7%, of 24 endings of 6 low-index faces that aren't polar, each in its smallest cell, at chemical potentials midway between those of the film's equilibria with its two neighbouring solids. In rev-vdW-DF2's tests of this slab with Cl, CO and an adatom, a finer k-mesh than the energies' moved an energy of adsorption by up to 0.02 eV (1.5%), a wider cell (where the site was the same) by 0.02 eV (1.3%), and more held layers by 0.03 eV (2.0%), where the percentages are of those energies' mean size. The solid MoSi2 of a cycle's reactions is the usual form, against which this one's static energy is +0.028 eV an atom in rev-vdW-DF2. The film is taken to be this form of the crystal, though it may grow in another, or be amorphous.", "method": "Plane-wave PAW DFT. rev-vdW-DF2 made the structures and vibrations, from starts that learned potentials proposed, and r²SCAN+rVV10, optB88-vdW and RPBE are single points on those structures. optB88-vdW is close kin to rev-vdW-DF2, so their agreement shows little, and RPBE has no dispersion, so it binds large fragments too weakly. A star marks what is adsorbed. Each fragment is alone in its cell on a clean face, where a film that grows is crowded and rough. Energies are electronic, with no zero-point energy unless they say so. The slab is Mo18Si42, with its lowest 27 atoms held, in a cell of 1.07 nm² by 22.5 Å, with a dipole correction. Its k-mesh is 2×2 shifted for structures and 3×3 for energies, which are extrapolated from a Gaussian smearing of 0.2 eV. Each energy had a search for lower electronic states. rev-vdW-DF2's also tested for a magnet, and the other methods have spin only where it found one. Free molecules and solids were relaxed in rev-vdW-DF2 too, in cells and meshes of their own, and each method has one cutoff for them and the slab. Atoms count as bonded within 1.22 times the sum of their covalent radii plus 0.1 Å, and hollows of different stacking aren't told apart. Wavenumbers are with the slab held still, so by the reduced mass the stretch of a bond to one of its atoms is too low, by up to about half where that atom is much the lighter.", "search": "The learned potential PET-MAD relaxed 112 starts, which were made by docking it at random sites. It then tried 96 changes to the lowest. Another learned potential relaxed 144 more starts. DFT relaxed 5 of the proposed structures.", "known_errors": ["Against 9 binding energies of H, O and small molecules on Ru, Rh and Ir, derived from measurements, the mean absolute error was 0.33 eV (29% of the mean size) in rev-vdW-DF2, 0.49 (43%) in r²SCAN+rVV10, 0.33 (29%) in optB88-vdW and 0.29 (25%) in RPBE. In rev-vdW-DF2, all of them were too strong. RPBE's error is mostly that of NH₃ and two alkanes, which it binds too weakly or not at all. In rev-vdW-DF2, 7 differences between them of over 0.2 eV (0.61 on average) were 25% off, and 100% had the right sign. So rev-vdW-DF2 missed our pass mark (0.2 eV and 25%, with differences under 50% off and 85% right in sign). Trends between faces are barely tested. No measured case had a halogen, a precursor or a large ligand, or was on Mo or a compound.", "In all 26 whole reactions that were checked against tabulated enthalpies (of metal halides, carbonyls and RuO₄), all four methods put the way from the gaseous precursor to the film too far uphill, by a mean 1.6 to 1.9 eV a molecule (47% to 57% of the mean size). Their spread doesn't show this error, and how it's shared among the steps is unknown.", "A random 75 early fragments were searched again, about three times as hard and from another seed. In rev-vdW-DF2 that found a state over 0.1 eV lower (3% of a mean formation energy) in 6 of them, by at most 0.8 eV. The larger ones among them had had about 50 to 65 starts on PET-MAD, where later ones have 112."], "first_starts_that_became_something_else_on_PET-MAD": {"MoH(Cp)* + H*": 18, "MoH3(cyclo[CCHCHCHCH])*": 3, "MoH(CpH)*": 2, "MoCp(H2)*": 1}, "formation_energy_eV": {"reaction": "Mo(solid) + 5 CH4(g) → MoH2(Cp)* + 6.5 H2(g)", "rev-vdW-DF2": 3.56, "r²SCAN+rVV10": 3.99, "optB88-vdW": 3.68, "RPBE": 5.04, "range": "1.48 eV, 36% of their mean size (0.43 eV without RPBE)", "signs": "agree"}, "in_rev-vdW-DF2": {"bonded": "Mo to 1 Mo and 4 Si; H to 1 Mo", "bonds_to_the_slab_Å": {"Mo1–Si(s)": [2.52, 2.57, 2.61, 2.62], "Mo1–Mo(s)": [3.06], "H13–Mo(s)": [1.92]}, "own_bonds_Å": {"Mo1–C2": 2.33, "Mo1–C4": 2.32, "C2–C4": 1.43, "Mo1–C6": 2.34, "C4–C6": 1.43, "Mo1–C8": 2.33, "C6–C8": 1.43, "Mo1–C10": 2.33, "C2–C10": 1.43, "C8–C10": 1.43, "Mo1–H12": 1.73, "Mo1–H13": 1.81}, "bader_charge_e": -0.03, "bader_charges_e": {"Mo1": 0.79, "C2": -0.13, "C4": -0.12, "C6": -0.12, "C8": -0.12, "C10": -0.13}, "work_function_eV": {"clean": 5.07, "with_it": 4.2}, "d_band_centre_of_the_bonded_atoms_when_clean_eV": -0.28, "largest_move_of_a_slab_atom_Å": 0.21, "wavenumbers_cm-1": "64 67 72 147 154 190 352 365 373 489 589 596 601 633 802 813 818 819 825 890 896 991 997 1045 1047 1096 1102 1245 1316 1342 1347 1404 1409 1738 3127 3137 3145 3151 3161", "poses_and_their_eV_above_it_on_the_structures_mesh": [["Mo to 1 Mo and 4 Si; H to 1 Mo", 0.0], ["Mo to 3 Mo and 3 Si; H to 1 Mo (×2)", 0.06], ["Mo to 1 Mo and 4 Si; H to 1 Si", 0.08], ["Mo to 1 Mo and 4 Si; H to 1 Mo; H to 1 Si", 0.15]], "structure_Å": "Mo1 0.00 0.00 1.04; C2 -0.90 -0.77 3.04; H3 -1.30 -1.78 3.16; C4 0.45 -0.37 3.28; H5 1.26 -1.02 3.60; C6 0.54 1.04 3.06; H7 1.43 1.64 3.18; C8 -0.74 1.50 2.65; H9 -1.00 2.53 2.39; C10 -1.64 0.39 2.65; H11 -2.70 0.43 2.43; H12 1.35 -1.08 0.96; H13 -0.33 1.53 0.12; Mo(s) 0.20 1.32 -1.71; Si(s) 1.13 -1.06 -1.02; Si(s) -2.00 -0.05 -0.49; Si(s) 2.10 1.21 0.05; Si(s) -0.83 -2.27 0.05"}, "run_times": ["a search for a fragment's poses with the learned potential PET-MAD (73 atoms): 509 s on 16 vCPUs (Intel Xeon).", "relaxations with a learned potential, and not DFT (73 atoms): 26 s on one shared H100.", "rev-vdW-DF2 relaxation of a slab, 6 runs (60 to 73 atoms): 35 to 330 s each on 16 vCPUs (AMD EPYC, Intel Xeon).", "rev-vdW-DF2 single point on a slab, with a search for lower electronic states, 4 runs (60 to 73 atoms): 17 to 202 s each on 16 vCPUs (AMD EPYC).", "r²SCAN+rVV10 single point on a slab, with a search for lower electronic states, 2 runs (60 to 73 atoms): 61 to 76 s each on 16 vCPUs (AMD EPYC).", "optB88-vdW single point on a slab, with a search for lower electronic states, 2 runs (60 to 73 atoms): 31 to 101 s each on 16 vCPUs (AMD EPYC, Intel Xeon).", "RPBE single point on a slab, with a search for lower electronic states, 2 runs (60 to 73 atoms): 22 to 34 s each on 16 vCPUs (Intel Xeon).", "rev-vdW-DF2 force constants of an adsorbate by finite differences in the DFT code, 3 runs (73 atoms): 258 to 513 s each on 16 vCPUs (AMD EPYC, Intel Xeon)."]}